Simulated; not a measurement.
{"material": "ZnO with Sr on 8.33% of the cation sites, stress-free", "series": ["ZnO with 4 X on cation sites, in a cell of 48 formula units, stress-free: the element X changes", "ZnO with n Sr on cation sites, in a cell of 48 formula units, stress-free: the number n changes"], "method": "Plane-wave PAW DFT in our DFT code, with static nuclei, in a neutral periodic cell of 48 formula units, Zn44Sr4O48. Structures were searched with the learned potential PET-MAD, which also proposed the steps, and relaxed on r²SCAN+rVV10's forces at the k-point (¼, ¼, ¼). Values in r²SCAN, PBEsol and LDA are each relaxed again in that functional, on its own lattice, and HSE06's are single points on the r²SCAN+rVV10 structures. Energies, gaps and charges are taken on four k-points that include Γ, after a search for lower electronic states, which also tries spin in the main method, and in the others if the gap is narrow. A gap is between the last filled and the first empty level there, a defect's included. The smooth cutoff is centred at 570 eV, or 510 eV in HSE06. The cell's size and c/a are free, and it keeps its hexagonal or cubic shape. The cations are in one fixed quasi-random arrangement. Coordinations are Hoppe's effective ones, with their weighted bond lengths. The layered structure is the wurtzite's own cell, relaxed with each column's mean buckling held at zero, so it needn't be a minimum. Rock salt and zinc blende have a quasi-random arrangement of their own. Two cells' levels are lined up by the mean electrostatic potential at their O atoms. There is no vibrational, surface or interface energy.", "known_errors": ["The checks against measurements give mean differences, for r²SCAN+rVV10 unless another method is named. Our marks were set beforehand. A value's is in brackets, and changes between compositions or stresses have to be within 50% of their size, with 80% going the right way.", "The lattice constant a, against AlScN and GaScN films: 0.8% off on 13 values (mark 1%); the changes are 31% off; 9 of 9 go the right way. This met our marks.", "The ratio c/a, against AlScN, AlBN, GaScN and ZnMgO films: 0.9% off on 20 values (mark 1.5%); the changes are 33% off; 12 of 12 go the right way. This met our marks.", "The HSE06 gap, against AlScN, AlBN, AlYN and ZnMgO films: 12% off on 13 values (mark 10%); the changes are 39% off; 7 of 8 go the right way. This missed our marks.", "The dopant's share past which rock salt is lower than wurtzite, against where it first appears in films: 33% off on 4 values (mark 25%). This missed our marks. It's 49% against 35 to 40% in AlScN, 37% against 58% in ZnMgO, and 19% against 30% in AlCrN.", "Other dopants weren't checked, nor the effects of vacancies or strain.", "VASP's r²SCAN+rVV10 differs by 1% on 7 energies (of 339 meV per formula unit on average).", "In undoped crystals, on 33 energies (of 350 meV per formula unit on average), the differences from the RPA are 3% for r²SCAN+rVV10, 5% for r²SCAN, 9% for PBEsol, 6% for LDA and 4% for HSE06.", "A doped cell's stress-free phases are searched twice, the second time harder. So a lower form may remain.", "Another quasi-random arrangement of the dopants changed 36 energies between phases by 5% on average, and 27 meV per formula unit at most."], "energy_over_the_wurtzite_phase_meV_per_formula_unit": {"layered hexagonal (held flat)": {"r²SCAN+rVV10": 118.3, "r²SCAN": 127.7, "PBEsol": 125.6, "LDA": 128.7, "HSE06": 137.6, "methods_agree_on_the_sign": "yes"}, "rock salt": {"r²SCAN+rVV10": 150.5, "r²SCAN": 199.0, "PBEsol": 205.7, "LDA": 197.3, "HSE06": 254.6, "methods_agree_on_the_sign": "yes"}, "zinc blende": {"r²SCAN+rVV10": 20.4, "r²SCAN": 21.4, "PBEsol": 18.1, "LDA": 17.0, "HSE06": 27.3, "methods_agree_on_the_sign": "yes"}}, "lowest_of_these": {"r²SCAN+rVV10": "wurtzite", "r²SCAN": "wurtzite", "PBEsol": "wurtzite", "LDA": "wurtzite", "HSE06": "wurtzite"}, "changes": {"from": "ZnO, stress-free", "the layered hexagonal (held flat) phase's energy over the wurtzite phase's, in meV per formula unit": {"r²SCAN+rVV10": 10.7, "r²SCAN": 8.9, "PBEsol": 3.9, "LDA": 4.3, "HSE06": 6.4, "methods_agree_on_the_sign": "yes"}, "the rock salt phase's energy over the wurtzite phase's, in meV per formula unit": {"r²SCAN+rVV10": -1.2, "r²SCAN": -6.9, "PBEsol": -18.5, "LDA": -19.4, "HSE06": -8.8, "methods_agree_on_the_sign": "too close to tell"}, "the zinc blende phase's energy over the wurtzite phase's, in meV per formula unit": {"r²SCAN+rVV10": 3.0, "r²SCAN": 3.4, "PBEsol": 4.1, "LDA": 3.8, "HSE06": 4.4, "methods_agree_on_the_sign": "yes"}, "the wurtzite phase's gap, in eV": {"r²SCAN+rVV10": 0.18, "r²SCAN": 0.18, "PBEsol": 0.2, "LDA": 0.19, "HSE06": 0.14, "methods_agree_on_the_sign": "yes"}, "the wurtzite phase's last filled and first empty levels, in eV": {"HSE06": [-0.23, -0.09]}}, "phases": {"wurtzite": {"search": "PET-MAD relaxed 51 starts, of which 51 kept this phase, and r²SCAN+rVV10 refined 2.", "r²SCAN+rVV10": {"a_A": 3.286, "c_A": 5.242, "c_over_a": 1.595, "mean_u": 0.3827, "least_and_most_buckling_of_a_column_A": [0.42, 0.68], "volume_per_cation_site_A3": 24.51, "by_element": {"Zn": {"coordination": 4.0, "bond_A": 1.973, "bader_charge_e": 1.28}, "Sr": {"coordination": 4.1, "bond_A": 2.341, "bader_charge_e": 1.55}, "O": {"coordination": 3.8, "bond_A": 1.979, "bader_charge_e": -1.3}}}, "r²SCAN": {"a_A": 3.297, "c_A": 5.259}, "PBEsol": {"a_A": 3.289, "c_A": 5.257}, "LDA": {"a_A": 3.247, "c_A": 5.195}, "gap_eV": {"r²SCAN+rVV10": 1.39, "r²SCAN": 1.44, "PBEsol": 0.92, "LDA": 1.0, "HSE06": 2.71}}, "layered hexagonal (held flat)": {"r²SCAN+rVV10": {"a_A": 3.469, "c_A": 4.54, "c_over_a": 1.309, "mean_u": 0.5, "least_and_most_buckling_of_a_column_A": [0.0, 0.0], "volume_per_cation_site_A3": 23.65, "by_element": {"Zn": {"coordination": 4.2, "bond_A": 2.022, "bader_charge_e": 1.3}, "Sr": {"coordination": 4.9, "bond_A": 2.346, "bader_charge_e": 1.53}, "O": {"coordination": 4.1, "bond_A": 2.03, "bader_charge_e": -1.32}}}, "r²SCAN": {"a_A": 3.475, "c_A": 4.572}, "PBEsol": {"a_A": 3.468, "c_A": 4.569}, "LDA": {"a_A": 3.429, "c_A": 4.498}, "gap_eV": {"r²SCAN+rVV10": 1.54, "r²SCAN": 1.59, "PBEsol": 1.05, "LDA": 1.15, "HSE06": 2.79}, "last_filled_and_first_empty_levels'_shifts_from_the_wurtzite_phase_eV": {"HSE06": [-0.05, 0.04]}}, "rock salt": {"search": "PET-MAD relaxed 67 starts, of which 67 kept this phase, and r²SCAN+rVV10 refined 8.", "r²SCAN+rVV10": {"a_A": 4.351, "volume_per_cation_site_A3": 20.6, "by_element": {"Zn": {"coordination": 5.4, "bond_A": 2.114, "bader_charge_e": 1.31}, "Sr": {"coordination": 6.0, "bond_A": 2.416, "bader_charge_e": 1.54}, "O": {"coordination": 5.3, "bond_A": 2.122, "bader_charge_e": -1.33}}}, "r²SCAN": {"a_A": 4.371}, "PBEsol": {"a_A": 4.364}, "LDA": {"a_A": 4.309}, "gap_eV": {"r²SCAN+rVV10": 1.7, "r²SCAN": 1.69, "PBEsol": 1.06, "LDA": 1.24, "HSE06": 2.88}, "last_filled_and_first_empty_levels'_shifts_from_the_wurtzite_phase_eV": {"HSE06": [0.04, 0.22]}}, "zinc blende": {"search": "PET-MAD relaxed 51 starts, of which 51 kept this phase, and r²SCAN+rVV10 refined 2.", "r²SCAN+rVV10": {"a_A": 4.606, "volume_per_cation_site_A3": 24.43, "by_element": {"Zn": {"coordination": 4.0, "bond_A": 1.972, "bader_charge_e": 1.27}, "Sr": {"coordination": 4.0, "bond_A": 2.346, "bader_charge_e": 1.54}, "O": {"coordination": 3.8, "bond_A": 1.978, "bader_charge_e": -1.29}}}, "r²SCAN": {"a_A": 4.622}, "PBEsol": {"a_A": 4.615}, "LDA": {"a_A": 4.556}, "gap_eV": {"r²SCAN+rVV10": 1.32, "r²SCAN": 1.36, "PBEsol": 0.84, "LDA": 0.93, "HSE06": 2.62}, "last_filled_and_first_empty_levels'_shifts_from_the_wurtzite_phase_eV": {"HSE06": [0.02, -0.07]}}}, "r²SCAN+rVV10_structure_of_the_wurtzite_phase": {"cell_A": [[9.858, 0.0, 0.0], [0.0, 11.383, 0.0], [0.0, 0.0, 10.484]], "fractional_positions": {"Zn": "0.9985 0.0042 0.9989; 0.1643 0.2504 0.9956; 0.0031 0.1696 0.2530; 0.1556 0.4158 0.2420; 0.9920 0.9990 0.5009; 0.1567 0.2525 0.5031; 0.9992 0.1675 0.7480; 0.1618 0.4179 0.7583; 0.9969 0.5015 0.9992; 0.1636 0.7489 0.9987; 0.0028 0.6681 0.2507; 0.1583 0.9161 0.2406; 0.9893 0.4980 0.5025; 0.1552 0.7548 0.4998; 0.0020 0.6627 0.7484; 0.1592 0.9141 0.7595; 0.3318 0.0004 0.0039; 0.5013 0.2444 0.0094; 0.3268 0.1755 0.2454; 0.5091 0.4069 0.2461; 0.5091 0.2432 0.4910; 0.3278 0.1568 0.7554; 0.3296 0.5037 0.0178; 0.4956 0.7525 0.9874; 0.3277 0.6823 0.2475; 0.5019 0.9242 0.2378; 0.5066 0.7547 0.5137; 0.3251 0.6709 0.7536; 0.5015 0.9175 0.7573; 0.6701 0.0024 0.9975; 0.8333 0.2488 0.9999; 0.6736 0.1631 0.2497; 0.8387 0.4095 0.2518; 0.6775 0.9942 0.4983; 0.8328 0.2472 0.4998; 0.6690 0.1543 0.7464; 0.8414 0.4122 0.7528; 0.6709 0.4982 0.0037; 0.8401 0.7545 0.9932; 0.8426 0.9238 0.2484; 0.6799 0.4970 0.5089; 0.8379 0.7500 0.5097; 0.6732 0.6700 0.7525; 0.8380 0.9175 0.7501", "Sr": "0.3369 0.9991 0.4894; 0.4997 0.4034 0.7563; 0.3273 0.5038 0.4740; 0.6649 0.6770 0.2520", "O": "0.0016 0.0095 0.1857; 0.1626 0.2528 0.1832; 0.9973 0.1626 0.4425; 0.1293 0.4043 0.4261; 0.0012 0.0021 0.6905; 0.1682 0.2507 0.6944; 0.9991 0.1686 0.9365; 0.1670 0.4190 0.9486; 0.9945 0.5040 0.1874; 0.1615 0.7511 0.1856; 0.9967 0.6618 0.4411; 0.1366 0.9093 0.4261; 0.0005 0.4979 0.6910; 0.1614 0.7534 0.6895; 0.0011 0.6648 0.9364; 0.1645 0.9171 0.9486; 0.3285 0.0060 0.1985; 0.5036 0.2406 0.1957; 0.3283 0.1990 0.4303; 0.5315 0.4054 0.4385; 0.3283 0.9905 0.7145; 0.4971 0.2103 0.6754; 0.3335 0.1681 0.9446; 0.4958 0.4159 0.9789; 0.3337 0.5039 0.2136; 0.4733 0.7677 0.1702; 0.3343 0.7071 0.4346; 0.5344 0.9024 0.4223; 0.3113 0.5107 0.6973; 0.4990 0.7495 0.7033; 0.3292 0.6643 0.9431; 0.5011 0.9227 0.9449; 0.6733 0.0001 0.1854; 0.8369 0.2460 0.1887; 0.6740 0.1577 0.4381; 0.8332 0.4099 0.4398; 0.6691 0.9899 0.6882; 0.8303 0.2471 0.6906; 0.6660 0.1690 0.9366; 0.8343 0.4142 0.9409; 0.6740 0.4813 0.1882; 0.8612 0.7664 0.1780; 0.6695 0.6642 0.4754; 0.8366 0.9094 0.4372; 0.6906 0.5080 0.6956; 0.8398 0.7526 0.6979; 0.6685 0.6673 0.9476; 0.8348 0.9210 0.9375"}}, "run_times": ["one phase's search with PET-MAD, and its r²SCAN+rVV10 relaxations in our DFT code, 6 runs (96 atoms): 91 to 899 s each on 8 vCPUs (AMD EPYC, Intel Xeon).", "one route's r²SCAN+rVV10 relaxations and elastic bands in our DFT code, with starts and steps from PET-MAD (96 atoms): 755 s on 8 vCPUs (Intel Xeon).", "r²SCAN+rVV10 single points in our DFT code, with a search for lower electronic states and Bader charges (96 atoms): 659 s on 8 vCPUs (AMD EPYC).", "the phases, bands and saddle relaxed again in r²SCAN, in our DFT code, with steps from PET-MAD (96 atoms): 750 s on 8 vCPUs (Intel Xeon).", "r²SCAN single points in our DFT code, with a search for lower electronic states (96 atoms): 244 s on 8 vCPUs (Intel Xeon).", "the phases, bands and saddle relaxed again in PBEsol, in our DFT code, with steps from PET-MAD (96 atoms): 442 s on 8 vCPUs (Intel Xeon).", "PBEsol single points in our DFT code, with a search for lower electronic states (96 atoms): 301 s on 8 vCPUs (Intel Xeon).", "the phases, bands and saddle relaxed again in LDA, in our DFT code, with steps from PET-MAD (96 atoms): 442 s on 8 vCPUs (Intel Xeon).", "LDA single points in our DFT code, with a search for lower electronic states (96 atoms): 282 s on 8 vCPUs (Intel Xeon).", "HSE06 single points in our DFT code, with a search for lower electronic states (96 atoms): 40 s on one H100."]}